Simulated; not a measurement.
{"formula": "Na2CuPS4", "space_group": "I-4", "property": "band gap", "method": {"name": "HSE06, without phonons or spin–orbit coupling, but for the values that name the coupling", "program": "dft", "known_error": "In our tests on 80 compounds of Cu or Ag, HSE06 missed the measured gap by 0.35 eV on average, and was usually too narrow."}, "notes": ["HSE06's band edges were sought on its k-mesh, at points where the ground state's bands lie at or near their edges, and where its own levels pointed to a narrower gap. So a place that symmetry doesn't fix is usually taken from those bands, and is only rough.", "Coordinates of k are in the reciprocal axes of the conventional cell."], "values": {"band_gap_eV": 3.38, "gap_type": "indirect", "valence_top_at": "zone-boundary point k = (0.5, 0, 0.5)", "conduction_bottom_at": "Γ", "least_direct_gap_eV": 3.46, "least_direct_gap_at": "near k = (0.19, 0.05, 1)", "band_gap_with_spin_orbit_eV": 3.37}, "structure": {"cell": {"a": 6.404, "c": 8.164}, "sites": [["Na", "2a", 0, 0, 0], ["Na", "2c", 0, 0.5, 0.25], ["Cu", "2b", 0, 0, 0.5], ["P", "2d", 0, 0.5, 0.75], ["S", "8g", 0.1626, 0.2834, 0.613]], "relaxed_in": "r²SCAN", "starting_structure": "a calculated one from the Alexandria database"}, "ground_state": {"method": "r²SCAN", "program": "dft", "energy_above_hull_meV_per_atom": 24, "band_gap_eV": 2.46, "magnetic_order": "none"}, "notes_on_the_results": {"notes": ["The gap with spin–orbit coupling is HSE06's, less the 0.01 eV that the coupling takes from the gap in r²SCAN on this structure."]}, "run_times": {"this_property": ["HSE06 single point with band energies (8 atoms, 4×4×4 k-mesh, bands at 3 k-points): 13 s on 16 vCPUs (Intel Xeon).", "r²SCAN+SOC single point with band energies (8 atoms, 4×4×4 k-mesh, with a search for the band edges over many further k-points): 10 s on 16 vCPUs (Intel Xeon).", "Together these used 6.1 vCPU-minutes.", "Of these, the runs added for a study of the band edges with spin–orbit coupling (methods run: r²SCAN+SOC) used 2.7 vCPU-minutes.", "A calculation may also rest on runs that weren't added for it."]}}